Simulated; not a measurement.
{"formula": "BaMg2", "space_group": "P6_3/mmc", "property": "surface energy and work function", "of": {"face": "(0 0 0 1)", "terminations": ["Mg, with Ba at 0.59 Å beneath it as cut", "Ba, with 3 Mg at 2.05 Å beneath it as cut"]}, "method": {"name": "r²SCAN on a slab", "program": "dft", "known_error": "In our r²SCAN tests, work functions were 0.2 eV too low on average and up to 0.7 (37 faces of 16 crystals), and five elements' mean surface energies within 21% of measurement; compounds' are untested."}, "notes": ["The surface stress is rough: in our test on one face of a metal, it went from 0.8 to 1.9 N/m with the mesh and the thickness.", "The cut breaks 23.3 Ba–Mg (3.80 to 3.90 Å), 7.8 Ba–Ba (4.03 Å) and 7.8 Mg–Mg (3.22 Å) bonds per nm², for the two new faces together.", "The slab's two sides differ, so its energy and stress are their means, and any pair of numbers is in the order of the terminations.", "The slab is bare and stoichiometric. A learned potential (PET-OMat) chose its cut and starting positions, from which r²SCAN relaxed it, with its middle held. A reconstruction may have been missed, and no other thickness was tried."], "caution": "The crystal's structure or ground state is in some doubt; see the notes after the results.", "structure": {"cell": {"a": 6.679, "c": 10.549}, "sites": [["Ba", "4f", "1/3", "2/3", 0.0557], ["Mg", "2a", 0, 0, 0], ["Mg", "6h", 0.8402, 0.6804, 0.25]], "relaxed_in": "r²SCAN", "starting_structure": "a measured one from the Crystallography Open Database", "slab": {"atoms": 12, "thickness_A": 10.5, "surface_cell": {"a": 6.68, "b": 6.68, "gamma": 120.0}}}, "values": {"mean_surface_energy_J_per_m2": 0.6, "work_function_eV": [2.68, 1.92], "mean_tensile_surface_stress_averaged_over_directions_N_per_m": 0.6, "outer_atoms_move_out_from_slab_middle_A": [{"Mg": -0.36}, {"Ba": -0.14}]}, "ground_state": {"method": "r²SCAN", "program": "dft", "energy_above_hull_meV_per_atom": 0, "magnetic_order": "none"}, "notes_on_the_results": {"notes": ["Another cut of this face gives 0.58 J/m².", "The remaining notes are on the crystal's structure and ground state.", "Learned potentials relaxed some other structures of this formula and put them higher, and DFT didn't calculate them, so one may still be lower."]}, "run_times": {"this_property": ["The learned potential PET-OMat, first guess at the structure, which DFT may not use (12 atoms): 8 s on 4 vCPUs (AMD EPYC).", "The learned potential PET-OMat, screening and relaxations of candidate slabs, 3 runs (at most 112 atoms): from 21 s (1 face) to 3.8 min (12 faces) on 16 vCPUs, summing to 5.2 min.", "r²SCAN relaxation in a fixed cell, 5 runs (cell with vacuum): from 14 s (12 atoms, 36 k-points, 4 steps) to 1.9 min (36 atoms, 18 k-points, 4 steps) on 16 vCPUs (AMD EPYC), summing to 4.9 min.", "r²SCAN single point, 9 runs: from 8 s (12 atoms, 567 k-points) to 2.5 min (36 atoms, 45 k-points, cell with vacuum) on 16 vCPUs (AMD EPYC), summing to 8.1 min.", "r²SCAN single point (12 atoms, 81 k-points, cell with vacuum): 30 s on 4 vCPUs (AMD EPYC).", "Together these used 4.9 vCPU-hours.", "These runs were for 5 cuts of its faces together."]}}